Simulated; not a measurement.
{"formula": "SrCoIrB2", "space_group": "I-4m2", "property": "Bader charges", "method": {"name": "r²SCAN, with Bader's analysis of the density", "program": "our DFT code", "known_error": "In our tests on over 100 crystals, our DFT code's and VASP's mean charges of an element differed by 0.01 e in the median, and by about 0.3 e at most, in perchlorates, where our DFT code's match a calculation with all the electrons."}, "notes": ["A Bader charge is not an oxidation state: in a salt it's usually smaller, and in an alloy it also counts how the atoms share the space.", "Our own script averages the atoms' charges, and gives any maximum of the density on a bond between two like atoms of a non-metal or metalloid to those atoms.", "Electrons between the atoms, as in an electride, count as an atom's unless the density has a maximum there.", "The values leave out spin–orbit coupling.", "The remaining notes are on the crystal's structure and ground state.", "r²SCAN puts the magnetic metals Cr, Fe and Co too low in energy beside many of their compounds, so one that has been made can seem unstable, most of all where that element is among its competing phases."], "structure": {"cell": {"a": 3.763, "c": 10.653}, "sites": [["Sr", "2a", 0, 0, 0], ["Co", "2c", 0, 0.5, 0.25], ["Ir", "2d", 0, 0.5, 0.75], ["B", "4e", 0, 0, 0.3251]], "relaxed_in": "r²SCAN", "starting_structure": "a calculated one from the Alexandria database"}, "values": {"mean_charges_e": {"Sr": 1.41, "Co": 0.05, "Ir": -0.94, "B": -0.25}, "mean_basin_volumes_Å3": {"Sr": 18.4, "Co": 12.4, "Ir": 20.2, "B": 12.2}}, "ground_state": {"method": "r²SCAN", "program": "our DFT code", "energy_above_hull_meV_per_atom": 39, "magnetic_order": "none"}, "run_times": {"this_property": ["Our DFT code, r²SCAN single point with Bader charges (5 atoms, 1,200 k-points): 18 s on 4 vCPUs (AMD EPYC)."]}}